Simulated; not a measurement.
{"formula": "SrZrTeO6", "space_group": "P-31c", "property": "phonon spectrum", "method": {"name": "harmonic phonons by finite displacements in r²SCAN", "program": "The DFT code for the forces and phonopy 4.13 for the interpolation, with our own scripts for the force constants and sums", "known_error": "In our tests of r²SCAN on insulators without moments, the highest optical frequency at Γ, without any longitudinal shift, was typically 1.3% from the measured one (91 crystals) and the entropy at 298 K 1.2% (62), with nine in ten within about 6 and 4%, but one soft polar mode was 30% too low."}, "notes": ["The force constants are from frozen waves at 4 distinct wavevectors, on a superlattice that is at least 10 Å across.", "The LO–TO splitting is from Born charges and ε∞ found by perturbation theory with r²SCAN.", "The optical frequencies at Γ are without the shift of the longitudinal modes.", "The sums over the modes are given whether or not the crystal survives to each temperature, and leave out anharmonicity and thermal expansion.", "An instability between the calculated wavevectors could be missed, as could a weak one to a uniform strain.", "The Debye temperature is that of a Debye spectrum with the same mean frequency, and can lie far from the usual one, which rests on the sound waves.", "The dispersion's lines are in the reciprocal axes of the conventional cell, and run from Γ up to the wave that doubles the primitive cell. A point with * is interpolated, which is least sure for the lowest branches, and can make a real mode imaginary. At ζ = 0 the longitudinal modes have their shift for that direction.", "The values leave out spin–orbit coupling.", "The remaining notes are on the crystal's structure and ground state.", "The gap in r²SCAN is typically 20 to 30% too narrow, by our tests."], "structure": {"cell": {"a": 5.418, "c": 10.512}, "sites": [["Sr", "2b", 0, 0, 0], ["Zr", "2c", "1/3", "2/3", 0.25], ["Te", "2d", "2/3", "1/3", 0.25], ["O", "12i", 0.0242, 0.3891, 0.6465]], "relaxed_in": "r²SCAN", "starting_structure": "a calculated one from the Alexandria database"}, "values": {"has_imaginary_modes": false, "highest_frequency_cm-1": 720, "optical_frequencies_at_gamma_cm-1": [67, 67, 93, 97, 111, 111, 113, 128, 128, 144, 175, 185, 185, 206, 206, 236, 246, 283, 283, 287, 287, 288, 306, 331, 331, 338, 338, 437, 437, 446, 446, 494, 494, 494, 494, 516, 543, 557, 557, 568, 568, 597, 635, 637, 641, 641, 647, 647, 681, 687, 689], "highest_longitudinal_frequency_at_gamma_cm-1": 720, "frequencies_at_zone_boundary_cm-1": {"M": [26, 61, 69, 87, 100, 107, 112, 112, 115, 127, 132, 144, 179, 179, 189, 193, 219, 227, 236, 247, 249, 252, 262, 272, 278, 284, 318, 322, 357, 369, 449, 452, 464, 478, 480, 481, 522, 524, 554, 556, 580, 584, 589, 596, 604, 604, 634, 642, 645, 660, 684, 684, 694, 705], "A": [43, 43, 43, 43, 64, 64, 116, 116, 122, 122, 122, 122, 174, 174, 195, 195, 195, 195, 241, 241, 285, 285, 285, 285, 298, 298, 335, 335, 335, 335, 441, 441, 441, 441, 494, 494, 494, 494, 546, 546, 563, 563, 563, 563, 636, 636, 644, 644, 644, 644, 682, 682, 688, 688], "L": [62, 62, 66, 66, 96, 96, 116, 116, 128, 128, 134, 134, 178, 178, 192, 192, 222, 222, 245, 245, 249, 249, 266, 266, 280, 280, 320, 320, 363, 363, 450, 450, 472, 472, 480, 480, 527, 527, 555, 555, 571, 571, 602, 602, 604, 604, 637, 637, 653, 653, 688, 688, 696, 696]}, "dispersion_cm-1": {"(ζ, 0, 0)": {"ζ = 0": [0, 0, 0, 67, 67, 93, 97, 111, 111, 113, 128, 139, 144, 175, 185, 185, 206, 206, 236, 246, 283, 287, 287, 288, 306, 309, 331, 338, 338, 346, 437, 446, 446, 472, 494, 494, 494, 516, 543, 547, 557, 568, 568, 597, 610, 635, 637, 641, 647, 647, 681, 687, 689, 720], "ζ = 1/4*": [40, 49, 58, 77, 99, 102, 107, 110, 118, 121, 130, 132, 142, 160, 187, 198, 200, 216, 240, 247, 265, 279, 282, 287, 288, 295, 325, 331, 353, 361, 439, 445, 459, 478, 486, 488, 520, 527, 529, 553, 571, 574, 581, 598, 604, 628, 635, 640, 646, 659, 667, 691, 692, 713], "ζ = 1/2": [26, 61, 69, 87, 100, 107, 112, 112, 115, 127, 132, 144, 179, 179, 189, 193, 219, 227, 236, 247, 249, 252, 262, 272, 278, 284, 318, 322, 357, 369, 449, 452, 464, 478, 480, 481, 522, 524, 554, 556, 580, 584, 589, 596, 604, 604, 634, 642, 645, 660, 684, 684, 694, 705]}, "(ζ, ζ, 0)": {"ζ = 0": [0, 0, 0, 67, 67, 93, 97, 111, 111, 113, 128, 139, 144, 175, 185, 185, 206, 206, 236, 246, 283, 287, 287, 288, 306, 309, 331, 338, 338, 346, 437, 446, 446, 472, 494, 494, 494, 516, 543, 547, 557, 568, 568, 597, 610, 635, 637, 641, 647, 647, 681, 687, 689, 720], "ζ = 1/3*": [69, 69, 92, 92, 108, 108, 112, 116, 121, 121, 129, 133, 184, 184, 186, 193, 216, 216, 231, 231, 247, 247, 276, 276, 290, 295, 310, 310, 359, 368, 448, 448, 468, 469, 480, 492, 520, 520, 562, 562, 580, 581, 581, 583, 607, 607, 636, 636, 662, 669, 681, 681, 696, 696], "ζ = 1/2": [26, 61, 69, 87, 100, 107, 112, 112, 115, 127, 132, 144, 179, 179, 189, 193, 219, 227, 236, 247, 249, 252, 262, 272, 278, 284, 318, 322, 357, 369, 449, 452, 464, 478, 480, 481, 522, 524, 554, 556, 580, 584, 589, 596, 604, 604, 634, 642, 645, 660, 684, 684, 694, 705]}, "(0, 0, ζ)": {"ζ = 0": [0, 0, 0, 67, 67, 93, 111, 111, 113, 118, 128, 128, 170, 175, 185, 185, 206, 206, 242, 246, 283, 283, 287, 287, 288, 306, 331, 331, 338, 338, 437, 437, 446, 446, 494, 494, 494, 494, 543, 549, 557, 557, 568, 568, 635, 637, 641, 641, 647, 647, 681, 683, 687, 689], "ζ = 1/4*": [22, 22, 34, 60, 60, 85, 114, 115, 115, 117, 127, 127, 172, 175, 188, 188, 203, 203, 241, 244, 284, 284, 287, 287, 291, 304, 332, 332, 337, 337, 438, 438, 444, 444, 494, 494, 494, 494, 544, 548, 559, 559, 567, 567, 636, 637, 642, 642, 646, 646, 681, 682, 688, 689], "ζ = 1/2": [43, 43, 43, 43, 64, 64, 116, 116, 122, 122, 122, 122, 174, 174, 195, 195, 195, 195, 241, 241, 285, 285, 285, 285, 298, 298, 335, 335, 335, 335, 441, 441, 441, 441, 494, 494, 494, 494, 546, 546, 563, 563, 563, 563, 636, 636, 644, 644, 644, 644, 682, 682, 688, 688]}}, "density_of_states": {"bin_width_cm-1": 40, "percent_of_modes": [1, 6, 9, 8, 6, 5, 8, 7, 4, 2, 0, 7, 4, 6, 7, 8, 5, 6]}, "mean_frequency_cm-1": 364, "mean_frequency_by_element_cm-1": {"Sr": 124, "Zr": 220, "Te": 253, "O": 447}, "debye_temperature_of_the_mean_frequency_K": 698, "widest_gap_cm-1": 68, "branch_groups": [{"branches": 30, "range_cm-1": [0, 369], "kinetic_energy_percent": {"O": 46, "Sr": 20, "Zr": 18, "Te": 16}}, {"branches": 24, "range_cm-1": [437, 720], "kinetic_energy_percent": {"O": 92}}], "zero_point_energy_meV_per_atom": 67.7, "vibrational_free_energy_meV_per_atom": {"50 K": 67, "100 K": 66, "200 K": 56, "298 K": 38, "600 K": -50, "1000 K": -222}, "vibrational_entropy_J_per_K_mol_atoms": {"50 K": 1.8, "100 K": 5.6, "200 K": 13.4, "298 K": 20.2, "600 K": 35.0, "1000 K": 47.1}, "isochoric_heat_capacity_J_per_K_mol_atoms": {"50 K": 3.5, "100 K": 8.0, "200 K": 14.8, "298 K": 18.8, "600 K": 23.0, "1000 K": 24.2}, "isochoric_specific_heat_at_298_K_J_per_g_K": 0.42, "mean_on_site_force_constant_N_per_m": {"Sr": 93, "Zr": 368, "Te": 750, "O": 220}, "rms_displacement_along_one_axis_at_298_K_Å": {"Sr": 0.093, "Zr": 0.085, "Te": 0.07, "O": 0.095}, "rms_displacement_along_one_axis_at_0_K_Å": {"Sr": 0.042, "Zr": 0.037, "Te": 0.031, "O": 0.057}, "rms_displacement_by_axis_at_298_K_Å": {"Sr": {"c": 0.08, "perpendicular to c": 0.099}, "Zr": {"c": 0.111, "perpendicular to c": 0.068}, "Te": {"c": 0.078, "perpendicular to c": 0.065}, "O": {"c": 0.099, "perpendicular to c": 0.092}}}, "ground_state": {"method": "r²SCAN", "program": "dft", "energy_above_hull_meV_per_atom": 21, "magnetic_order": "none"}, "notes_on_the_results": {"notes": ["The zone's boundary is listed only where a wave doubles the cell. The softest mode there has 43% of its kinetic energy on Sr, 36% on Zr and 14% on O. Sr moves furthest."]}, "run_times": {"this_property": ["r²SCAN single point (18 atoms, 96 k-points): 17 s on 4 vCPUs (AMD EPYC).", "r²SCAN single point, 47 runs: from 10 s (18 atoms, 96 k-points) to 37 s (36 atoms, 48 k-points) on 16 vCPUs, summing to 18 min.", "r²SCAN DFPT permittivity and Born charges with their ground state (18 atoms, 48 k-points, further k-points of its own for the field's response): 15 s on 16 vCPUs (AMD EPYC).", "phonopy, phonon spectrum and thermal properties from given force constants (18 atoms): 5 s on 4 vCPUs (AMD EPYC).", "phonopy, phonon density of states from given force constants (18 atoms): 3 s on 4 vCPUs (AMD EPYC).", "phonopy, phonon dispersion from given force constants (18 atoms): 1 s on 4 vCPUs (AMD EPYC).", "Together these used 4.9 vCPU-hours."]}}